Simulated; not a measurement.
{"fragment": "CH3NCH2", "formula": "C2H5N", "face": "W(110)", "about": "Part of a network of reactions for the thermal atomic layer deposition of W on itself. The slab was cut from the crystal at rev-vdW-DF2's lattice (a = 3.172 Å), and is 6.7 Å thick, with its lowest 50% of atoms held. In rev-vdW-DF2's tests of this slab with Cl, CO and an adatom, a finer k-mesh than the energies' moved an energy of adsorption by up to 0.04 eV (2.1%), a wider cell (where the site was the same) by 0.010 eV (0.5%), and more held layers by 0.02 eV (0.8%), where the percentages are of those energies' mean size.", "method": "Plane-wave PAW DFT. rev-vdW-DF2 made the structures and vibrations, from starts that learned potentials proposed, and r²SCAN+rVV10, optB88-vdW and RPBE are single points on those structures. optB88-vdW is close kin to rev-vdW-DF2, so their agreement shows little, and RPBE has no dispersion, so it binds large fragments too weakly. A star marks what is adsorbed. Each fragment is alone in its cell on a clean face, where a film that grows is crowded and rough. Energies are electronic, with no zero-point energy unless they say so. The slab is W64, with its lowest 32 atoms held, in a cell of 1.14 nm² by 25 Å, with a dipole correction. Its k-mesh is 3×3 for structures and 3×3 for energies, which are extrapolated from a Gaussian smearing of 0.2 eV. Each energy had a search for lower electronic states. rev-vdW-DF2's also tested for a magnet, and the other methods have spin only where it found one. Free molecules and solids were relaxed in rev-vdW-DF2 too, in cells and meshes of their own, and each method has one cutoff for them and the slab. Atoms count as bonded within 1.22 times the sum of their covalent radii plus 0.1 Å, and hollows of different stacking aren't told apart. Wavenumbers are with the slab held still, so by the reduced mass the stretch of a bond to one of its atoms is too low, by up to about half where that atom is much the lighter.", "search": "The learned potential PET-MAD relaxed 112 starts, which were made by docking it at random sites. It then tried 64 changes to the lowest. Another learned potential relaxed 144 more starts. DFT relaxed 4 of the proposed structures.", "known_errors": ["Against 9 binding energies of H, O and small molecules on Ru, Rh and Ir, derived from measurements, the mean absolute error was 0.33 eV (29% of the mean size) in rev-vdW-DF2, 0.49 (43%) in r²SCAN+rVV10, 0.33 (29%) in optB88-vdW and 0.29 (25%) in RPBE. In rev-vdW-DF2, all of them were too strong. RPBE's error is mostly that of NH₃ and two alkanes, which it binds too weakly or not at all. In rev-vdW-DF2, 7 differences between them of over 0.2 eV (0.61 on average) were 25% off, and 100% had the right sign. So rev-vdW-DF2 missed our pass mark (0.2 eV and 25%, with differences under 50% off and 85% right in sign). Trends between faces are barely tested. No measured case had a halogen, a precursor or a large ligand, or was on Mo or a compound.", "A random 75 early fragments were searched again, about three times as hard and from another seed. In rev-vdW-DF2 that found a state over 0.1 eV lower (3% of a mean formation energy) in 6 of them, by at most 0.8 eV. The larger ones among them had had about 50 to 65 starts on PET-MAD, where later ones have 112."], "first_starts_that_became_something_else_on_PET-MAD": {"CH3NCH* + H*": 1}, "adsorption_energy_eV": {"reaction": "CH3NCH2(g) → CH3NCH2*", "rev-vdW-DF2": -2.82, "r²SCAN+rVV10": -3.19, "optB88-vdW": -2.71, "RPBE": -1.78, "range": "1.41 eV, 54% of their mean size (0.48 eV without RPBE)", "signs": "agree"}, "formation_energy_eV": {"reaction": "2 CH4(g) + NH3(g) → CH3NCH2* + 3 H2(g)", "rev-vdW-DF2": 0.28, "r²SCAN+rVV10": 0.3, "optB88-vdW": 0.34, "RPBE": 1.54, "range": "1.26 eV, 205% of their mean size (0.06 eV without RPBE)", "signs": "agree"}, "desorption": {"about": "Whole, by detailed balance with an ideal gas, assuming that every collision sticks with no barrier, on 15 sites a nm². It may react sooner. The adsorbate's atoms vibrate harmonically on a rigid slab, with imaginary modes and those under 50 cm⁻¹ raised to that, which understates the entropy of what is loosely bound.", "°C": [200, 300, 400], "rev-vdW-DF2_zero_point_change_on_adsorbing_eV": -0.0, "free_energy_of_adsorption_at_10_Pa_eV": {"rev-vdW-DF2": [-1.5, -1.23, -0.96], "r²SCAN+rVV10": [-1.87, -1.59, -1.32], "optB88-vdW": [-1.39, -1.11, -0.84], "RPBE": [-0.46, -0.19, 0.09]}, "log10_rate_constant_per_s": {"rev-vdW-DF2": [-11.9, -6.8, -3.1], "r²SCAN+rVV10": [-15.8, -9.9, -5.9], "optB88-vdW": [-10.7, -5.8, -2.3], "RPBE": [-0.8, 2.4, 4.7], "range": [15.0, 12.3, 10.6], "range_without_RPBE": [5.1, 4.1, 3.6]}}, "in_rev-vdW-DF2": {"bonded": "C to 3 W; H to 1 W; N to 2 W", "bonds_to_the_slab_Å": {"C1–W(s)": [2.26, 2.48, 2.57], "H3–W(s)": [2.06], "N4–W(s)": [2.11, 2.23]}, "own_bonds_Å": {"C1–H2": 1.11, "C1–H3": 1.17, "C1–N4": 1.46, "N4–C5": 1.47, "C5–H6": 1.1, "C5–H7": 1.1, "C5–H8": 1.1}, "bader_charge_e": -0.91, "bader_charges_e": {"C1": -0.17, "H2": 0.06, "H3": -0.02, "N4": -1.14, "C5": 0.31, "H6": 0.01, "H7": 0.02, "H8": 0.01}, "work_function_eV": {"clean": 5.02, "with_it": 4.42}, "d_band_centre_of_the_bonded_atoms_when_clean_eV": 0.0, "largest_move_of_a_slab_atom_Å": 0.1, "wavenumbers_cm-1": "116 143 216 251 269 350 427 532 533 847 1022 1066 1094 1101 1177 1360 1386 1423 1433 2290 2903 2909 2969 3007", "poses_and_their_eV_above_it_on_the_structures_mesh": [["C to 3 W; H to 1 W; N to 2 W", 0.0], ["C to 2 W; H to 1 W; N to 2 W", 0.21]], "structure_Å": "C1 0.00 0.00 1.73; H2 0.75 -0.19 2.51; H3 -0.87 -0.71 2.04; N4 -0.48 1.38 1.70; C5 -0.55 2.05 3.01; H6 -1.31 1.56 3.64; H7 -0.83 3.10 2.86; H8 0.43 2.00 3.51; W(s) 1.62 -0.83 0.05; W(s) 0.77 1.78 0.04; W(s) -1.13 -0.93 0.00; W(s) -1.99 1.76 0.10"}, "run_times": ["a search for a fragment's poses with the learned potential PET-MAD (72 atoms): 265 s on 16 vCPUs (Intel Xeon).", "relaxations with a learned potential, and not DFT (72 atoms): 7 s on one shared H100.", "rev-vdW-DF2 relaxation of a slab, 5 runs (64 to 72 atoms): 78 to 316 s each on 16 vCPUs (AMD EPYC, Intel Xeon).", "rev-vdW-DF2 single point on a slab, with a search for lower electronic states, 3 runs (64 to 72 atoms): 122 to 391 s each on 16 vCPUs (AMD EPYC, Intel Xeon).", "r²SCAN+rVV10 single point on a slab, with a search for lower electronic states, 2 runs (64 to 72 atoms): 151 to 237 s each on 16 vCPUs (AMD EPYC).", "optB88-vdW single point on a slab, with a search for lower electronic states, 2 runs (64 to 72 atoms): 45 to 110 s each on 16 vCPUs (AMD EPYC, Intel Xeon).", "RPBE single point on a slab, with a search for lower electronic states, 2 runs (64 to 72 atoms): 29 to 47 s each on 16 vCPUs (AMD EPYC).", "rev-vdW-DF2 force constants of an adsorbate by finite differences in the DFT code, 2 runs (72 atoms): 2,503 to 2,600 s each on 16 vCPUs (Intel Xeon)."]}